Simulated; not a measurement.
{"formula": "BaSnS2", "space_group": "Pmc2_1", "property": "electric field gradients and quadrupole couplings", "method": {"name": "r²SCAN+rVV10", "program": "dft", "known_error": "In our tests on 74 crystals, 83 quadrupole couplings of various elements lay typically 10% from the measured ones, and within 25% four times in five, though small ones can be far off."}, "notes": ["The gradients are for atoms at rest. Vzz is the tensor's principal value of largest size. A coupling is the size of eQVzz/h, for the isotope's tabulated quadrupole moment Q (Stone, IAEA, INDC(NDS)-0833, 2021). A site's number counts its element's sites in the structure's order.", "Spin–orbit coupling is left out, which can move the gradients at and beside Sn. In our tests it moved some heavy elements' by next to nothing, and Bi's in Bi₂Se₃ by over half."], "caution": "Some of these results are doubtful; see the notes after them.", "values": {"sites": {"Ba": {"Vzz_1e21_V_per_m2": 5.44, "asymmetry": 0.9, "isotope": "137Ba", "quadrupole_coupling_size_MHz": 31.1, "highest_NQR_line_MHz": 17.5}, "Sn": {"Vzz_1e21_V_per_m2": -22.5, "asymmetry": 0.16}, "S1": {"Vzz_1e21_V_per_m2": -8.91, "asymmetry": 0.73, "Vzz_axis": "along c", "isotope": "33S", "quadrupole_coupling_size_MHz": 15.0, "highest_NQR_line_MHz": 8.11}, "S2": {"Vzz_1e21_V_per_m2": 9.51, "asymmetry": 0.15, "Vzz_axis": "towards a neighbouring Sn", "isotope": "33S", "quadrupole_coupling_size_MHz": 16.0, "highest_NQR_line_MHz": 8.01}}}, "structure": {"cell": {"a": 4.35, "b": 4.349, "c": 11.775}, "sites": [["Ba", "2a", 0, 0.1915, 0], ["Sn", "2b", 0.5, 0.3751, 0.2358], ["S", "2a", 0, 0.2635, 0.7247], ["S", "2b", 0.5, 0.3103, 0.4439]], "relaxed_in": "r²SCAN+rVV10", "starting_structure": "a calculated one from the Open Quantum Materials Database"}, "ground_state": {"method": "r²SCAN+rVV10", "program": "dft", "energy_above_hull_meV_per_atom": 9, "magnetic_order": "none"}, "notes_on_the_results": {"notes": ["By Löwdin's projections, S1's p orbital along the axis of Vzz holds 1.71 electrons, and the two across it 1.49 each on average; S2's p orbital along the axis of Vzz holds 1.41 electrons, and the two across it 1.66 each on average. These counts move charge from anions to cations, so they compare only between sites with like neighbours, and to about 0.03 electron. In our tests such counts followed large changes of a gradient, but not always those of about 10%.", "Where the asymmetry is near 1, Vzz's sign and axis say little.", "The remaining notes are on the crystal's structure and ground state.", "The crystal lies 9 meV per atom above another structure of this formula, a measured one (COD 2106986) in space group P2_1/c.", "At its size, the gap in r²SCAN+rVV10 is typically 20 to 40% too narrow, by our tests, and can be under half the real one."]}, "run_times": {"this_property": ["r²SCAN+rVV10 single point with electric field gradients (8 atoms, 196 k-points): 31 s on 4 vCPUs (Intel Xeon).", "r²SCAN+rVV10 single point (8 atoms, 196 k-points): 35 s on 4 vCPUs (Intel Xeon).", "Together these used 4.4 vCPU-minutes."]}}